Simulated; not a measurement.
{"formula": "Sc2Ti4O9", "space_group": "Cc", "property": "Bader charges", "method": {"name": "r²SCAN+U (U = 1.4 eV on Ti), with Bader's analysis of the density", "program": "our DFT code", "known_error": "In our tests on over 100 crystals, our DFT code's and VASP's mean charges of an element differed by 0.01 e in the median, and by about 0.3 e at most, in perchlorates, where our DFT code's match a calculation with all the electrons."}, "notes": ["A Bader charge is not an oxidation state: in a salt it's usually smaller, and in an alloy it also counts how the atoms share the space.", "Our own script averages the atoms' charges, and gives any maximum of the density on a bond between two like atoms of a non-metal or metalloid to those atoms.", "The remaining notes are on the crystal's structure and ground state.", "r²SCAN+U can choose the wrong magnetic order, or give one to a crystal that really has none.", "A U can give moments to a compound with one d electron that really has none, as it does the metal SrVO₃, and VO₂, whose ions really pair.", "With a U, an order of the d orbitals can distort a crystal far more than it really does."], "structure": {"cell": {"a": 9.053, "b": 5.235, "c": 14.09, "beta": 90.23}, "sites": [["Sc", "4a", 0, 0.0077, 0], ["Sc", "4a", 0.004, 0.0194, 0.2896], ["Ti", "4a", 0.174, 0.4944, 0.4586], ["Ti", "4a", 0.1755, 0.4867, 0.6618], ["Ti", "4a", 0.3366, 0.0157, 0.1276], ["Ti", "4a", 0.3434, 0.0079, 0.3306], ["O", "4a", 0.0013, 0.304, 0.8917], ["O", "4a", 0.0155, 0.3446, 0.5668], ["O", "4a", 0.1548, 0.1617, 0.3977], ["O", "4a", 0.1707, 0.2142, 0.0583], ["O", "4a", 0.1935, 0.1302, 0.7285], ["O", "4a", 0.3191, 0.3338, 0.5618], ["O", "4a", 0.3305, 0.3233, 0.2274], ["O", "4a", 0.3513, 0.342, 0.8951], ["O", "4a", 0.49, 0.1353, 0.7264]], "relaxed_in": "r²SCAN+U (U = 1.4 eV on Ti)", "starting_structure": "a calculated one from the Alexandria database"}, "values": {"mean_charges_e": {"Sc": 2.08, "Ti": 2.05, "O": -1.37}, "mean_basin_volumes_Å3": {"Sc": 8.4, "Ti": 8.3, "O": 13.0}}, "ground_state": {"method": "r²SCAN+U", "program": "our DFT code", "energy_above_hull_meV_per_atom": 24, "magnetic_order": "antiferromagnetic"}, "notes_on_the_results": {"notes": ["The remaining notes are on the crystal's structure and ground state.", "The crystal's relaxation began in space group P-3c1 with 30 atoms in the primitive cell, and didn't keep that symmetry."]}, "run_times": {"this_property": ["Our DFT code, r²SCAN+U single point with Bader charges (60 atoms, 60 k-points, spin-polarised): 2.8 min on 16 vCPUs (AMD EPYC)."]}}